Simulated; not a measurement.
{"formula": "Co2AlSi2", "space_group": "P-3m1", "property": "relaxed structure and formation energy", "method": {"name": "r²SCAN", "program": "dft", "known_error": "On alloys and other crystals with few anions or none in our tests, it missed measured formation enthalpies by 0.05 eV per atom and volumes by 1.5% on average. Its competing phases and elements may have used one too. Put on one zero, their energies agreed within 0.13 meV per atom in nine of ten, but about one magnetic run in fifty ended in another state."}, "notes": ["A learned potential took the relaxation's first steps, and DFT finished it. No distortion of lower symmetry was looked for, except any that an order of spins or orbitals brings, so the crystal may be unstable against one.", "The hull is built from a list of measured and predicted phases of these elements, in the same method. Most of those were relaxed by a learned potential and then loosely by DFT, which in a few left the potential's cell as it was.", "In our tests the cohesive energies of 22 transition metals missed by 0.4 eV per atom on average, and a compound carries its elements' errors in proportion.", "The states at the Fermi level are averaged over about 0.1 eV.", "The formation energy is relative to ferromagnetic fcc Co (lower in r²SCAN than its usual form), fcc Al and diamond Si.", "A real form can lie above another if it is made at high pressure or temperature. DFT can also misrank two forms, as r²SCAN puts rutile above anatase, and hcp Co above bcc.", "r²SCAN puts the magnetic metals Cr, Fe and Co too low in energy beside many of their compounds, so one that has been made can seem unstable, most of all where that element is among its competing phases. In our tests, the formation energies of CoSb, Co₂P, Zr₂Co, HfCo₂, FeGe, FeSi and Cr₃Si lay about 0.1 to 0.2 eV per atom above measured ones, but those of Pt's alloys with Cr or Fe (CrPt₃, FePt, FePt₃ and Fe₃Pt) lay about as far below."], "structure": {"cell": {"a": 3.894, "c": 4.583}, "sites": [["Co", "2d", "1/3", "2/3", 0.1618], ["Al", "1a", 0, 0, 0], ["Si", "2d", "1/3", "2/3", 0.6519]], "relaxed_in": "r²SCAN", "before_relaxation": {"source": "a calculated one from the Materials Project", "space_group": "P-3m1", "cell": {"a": 3.889, "c": 4.588}, "sites": [["Co", "2d", "1/3", "2/3", 0.1621], ["Al", "1a", 0, 0, 0], ["Si", "2d", "1/3", "2/3", 0.6519]]}}, "values": {"formation_energy_eV_per_atom": -0.452, "energy_above_hull_meV_per_atom": 31, "cohesive_energy_eV_per_atom": 4.93, "band_gap_eV": 0.0, "states_at_fermi_level_per_eV_per_atom": 0.28, "unenhanced_sommerfeld_coefficient_mJ_per_K2_per_mol_of_atoms": 0.66, "density_g_per_cm3": 5.55, "volume_Å3_per_atom": 12.03, "magnetic_order": "none", "dimensions_of_bonding": 3, "is_polar": false, "nearest_neighbours_Å": {"Co–Si": 2.25, "Co–Al": 2.37}, "neighbours": {"Co": "5 Si (1 at 2.25, 1 at 2.34 and 3 at 2.40 Å), 3 Al at 2.37 Å and 3 Co at 2.69 Å", "Al": "6 Co at 2.37 Å and 6 Si at 2.76 Å", "Si": "5 Co (1 at 2.25, 1 at 2.34 and 3 at 2.40 Å), 3 Si at 2.64 Å and 3 Al at 2.76 Å"}, "shortest_distances_of_other_pairs_Å": {"Al–Al": 3.89}, "lowest_mixture_of_other_formulas": [{"formula": "CoSi2", "space_group": "Fm-3m", "share_of_atoms": 0.533, "formation_energy_eV_per_atom": -0.401, "structure_is_from": "the Materials Project"}, {"formula": "Co6Al5Si", "space_group": "Cmmm", "share_of_atoms": 0.4, "formation_energy_eV_per_atom": -0.538, "structure_is_from": "Alexandria"}, {"formula": "Co2Al3Si", "space_group": "Fd-3m", "share_of_atoms": 0.067, "formation_energy_eV_per_atom": -0.447, "structure_is_by_analogy": true}], "energy_above_that_mixture_meV_per_atom": 7}, "notes_on_the_results": {"notes": ["The crystal lies 31 meV per atom above another structure of this formula, one from our own calculations in space group P3m1. That structure has a formation energy of −0.483 eV per atom and 12.0 Å³ per atom, and is listed with 5 atoms in its primitive cell. On its own mesh of k-points, that structure's gap is zero in r²SCAN.", "The relaxed crystal is itself among the listed phases, one from the Materials Project, and the Materials Project or the COD lists a sample in its space group.", "No lower state came from starting with parallel or opposed spins."]}, "run_times": {"relaxation_and_ground_state": ["r²SCAN single point, 11 runs: from 3 s (5 atoms, 144 k-points, spin-polarised) to 24 s (10 atoms, 432 k-points, spin-polarised, light settings) on 4 vCPUs, summing to 96 s.", "r²SCAN relaxation (5 atoms, 800 k-points, 5 steps): 12 s on 4 vCPUs (Intel Xeon Platinum 8488C).", "r²SCAN single point with band energies (5 atoms, 900 k-points, bands at 394 k-points): 9 s on 4 vCPUs (Intel Xeon Gold 6455B).", "Together these used 7.8 vCPU-minutes."]}}